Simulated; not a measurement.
{"formula": "Tl2Cu2SeS3", "space_group": "C2", "property": "optical response and colour of a metal", "method": {"name": "r²SCAN", "program": "dft", "known_error": "In our tests on 21 metals, its reflectance near 633 nm missed the measured one by 4 percentage points in the median, but by 19 to 28 in copper, TiN and AuAl₂, and in an earlier test by 38 in VN."}, "notes": ["The spectrum is that of independent particles, without local fields or spin–orbit coupling. The free electrons' damping isn't calculated, but taken as 0.1 eV. The transitions between bands are smeared by 0.1 eV, and their lifetimes, which would smooth peaks and dips, are left out.", "A reflectance is a flat surface's at normal incidence, and the colour is that of its mirror reflection in daylight. They and ε are means over polarisations. The film is free-standing and has that mean ε, and the sunlight is AM1.5G. The sphere is far smaller than the wavelength, and a value for a range is a mean over photon energy.", "r²SCAN puts the filled d bands of Cu too high, so any transitions from them begin too low, in a true metal by some tenths of an eV.", "The remaining notes are on the crystal's structure and ground state.", "r²SCAN puts Cu's and Ag's filled d levels too high, so such a compound's gap is typically 0.6 to 1.1 eV too narrow, and can close."], "caution": "Some of these results are doubtful; see the notes after them.", "values": {"unscreened_plasma_energy_of_free_electrons_eV": null, "polarisation_of_plasmon_and_onset": "none, as they are those of the mean ε", "lowest_plasmon_eV": null, "interband_onset_eV": null, "reflectance_percent": {"450 nm": 24, "550 nm": 30, "633 nm": 34, "650 nm": 35}, "permittivity_at_633_nm": {"ε1": 3.2, "ε2": 8.6}, "interband_ε2": {"0.5 eV": 8.1, "0.75 eV": 9.1, "1 eV": 15, "1.25 eV": 16, "1.5 eV": 12, "2 eV": 8.3, "3 eV": 4.0, "5 eV": 6.8}, "colour_CIELAB": {"L*": 62, "a*": 2, "b*": 10, "C*": 10}, "sunlight_absorbed_by_an_opaque_piece_percent": 65, "daylight_through_a_10_nm_film_percent": 52, "width_of_hyperbolic_range_eV": 0.0, "absorption_of_a_small_sphere_in_water_um2_per_um3": {"400 to 700 nm": 19, "700 to 1350 nm": 7.0}, "mean_interband_ε2_from_800_to_2500_nm": 12}, "structure": {"cell": {"a": 12.723, "b": 5.685, "c": 5.696, "beta": 116.31}, "sites": [["Tl", "4c", 0.1258, 0, 0.8721], ["Cu", "4c", 0.1322, 0.5177, 0.3973], ["Se", "2a", 0, 0.3089, 0], ["S", "2b", 0, 0.7097, 0.5], ["S", "4c", 0.2498, 0.2569, 0.7058]], "relaxed_in": "r²SCAN", "starting_structure": "a calculated one from the Open Quantum Materials Database"}, "ground_state": {"method": "r²SCAN", "program": "dft", "energy_above_hull_meV_per_atom": 17, "magnetic_order": "none"}, "notes_on_the_results": {"notes": ["In this method it is a semimetal, whose few free carriers depend on how the Fermi level is smeared. Their plasma energy comes out about 0.2 eV, which is too rough to count as a value, and the plasmon gets none either.", "Up to 8 eV, the mean ε₂ of the transitions between bands has local peaks of 18 at 1.2 eV and 8.7 at 4.2 eV. It is already over 1 at 0.3 eV, the lowest energy that is looked at, so no onset is given.", "At 633 nm, depending on the polarisation, the reflectance runs from 32 to 36%, a contrast of 4 points.", "Between 0.5 and 5 eV, a small sphere of it in water absorbs with its most prominent peak at 2.94 eV, where its cross-section for each volume is 25 μm² per μm³ and ε is 2.0 + 4.1i for the polarisation that absorbs most. By 5 eV that cross-section has risen further, to 40. The sphere's plasmon needs ε₁ near −3.5 and a small ε₂.", "From 7.31 eV to 7.39 eV, ε₁ is negative for one polarisation and positive for another. But to count as hyperbolic it has to be larger in size than ε₂ in both, and no such range is 0.05 eV wide. Within that stretch it comes nearest at 7.35 eV, where ε is −0.29 + 7.0i at 11° from c and 0.34 + 6.8i along b."]}, "run_times": {"this_property": ["r²SCAN single point with independent-particle optics (8 atoms, 320 k-points, 160-point k-mesh for the optics, 103 bands, k·p interpolation between the k-points): 2.0 min on 4 vCPUs (Intel Xeon)."]}}